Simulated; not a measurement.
{"material": "amorphous SiO₂/largely crystalline HfO₂ with an oxide layer of 75% Zr and 25% Nd", "family": "dipole layers between amorphous silica and largely crystalline hafnia", "design": {"dopant": "Zr", "codopant": "Nd", "share": 25}, "added_cations_1e14_per_cm2": {"Nd": 1.81, "Zr": 5.44}, "method": "Learned potentials made this structure. NEP89 quenched the two films, and PET-MAD relaxed them, and then, with every mass set to 25 u, melted the middle of the stack at 5000 K, held it at 3200 K for 4.5 ps, cooled it to 1400 K in 9 ps and then to 100 K, and relaxed it. r²SCAN in our DFT code at 500 eV (PAW, Γ point, dipole correction) then relaxed it for up to 12 steps, towards 0.12 eV/Å. Atoms tagged 0 stayed where the potentials put them, and those tagged 2 moved as one body. The undoped stacks' and crystalline oxides' values were calculated beforehand in our DFT code, with the same PAW files. A threshold shift is the vacuum step of a blank, which is the same stack with a layer of HfO₂, less this stack's. The learned potential is poor for open 4f shells, so it melted La in place of Nd, and only the DFT relaxation tells the two apart. There Nd is trivalent, with its 4f electrons held in the core, so their levels are left out of the gap.", "check_against_measurements": "This method missed its check: for six elements, differences between mean shifts were 0.32 V off, where 0.25 was allowed and predicting no change gives 0.44. That supports a large change's direction, and not its size. The other quantities are unchecked. No measured shift was compared for Nd. No measured shift was compared for Zr.", "limits": "There is no silicon channel, gate metal or fixed charge, and the layer was put at the interface by hand. The potentials have no explicit long-range electrostatics. PET-MAD's energies favour large dipoles more than r²SCAN's do, so it probably exaggerates differences between layers. The slab's free faces can set its gap. The melt's height is fixed by an assumed volume for each oxide, which the added thickness mostly repeats.", "note": "This is one small glass. Its step scatters from glass to glass by 0.6 to 1.2 V, depending on the layer, so only the mean of many is a prediction. A state's shares are as our DFT code divides it among the atoms, and another division would give other shares.", "caution": "Some of these results are doubtful; see the notes after them.", "zero_of_the_shifts": "The blank only adds HfO₂ to HfO₂, which should shift nothing, yet its vacuum step lies 0.26 ± 0.05 V from that of the stack with no layer, for an unknown cause. So the zero of these shifts is unsure by about that much, and those from the blank were mostly more negative than the measured ones. This layer's mean shift is negative from the blank and positive from the stack with no layer, so the calculation doesn't show which way it moves a threshold.", "threshold_shift_of_all_cells_V": {"mean": -0.208, "standard_error": 0.073, "cells": 128, "mean_from_the_stack_with_no_layer": 0.056}, "r2SCAN": {"vacuum_step_hafnia_less_silica_eV": -1.474, "slab_gap_eV": 4.271, "highest_filled_state_shares": {"Si": 0.0, "O": 0.96, "Hf": 0.03, "Zr": 0.0, "Nd": 0.0}, "lowest_empty_state_shares": {"Si": 0.0, "O": 0.39, "Hf": 0.45, "Zr": 0.15, "Nd": 0.01}, "threshold_shift_V": -0.035, "largest_force_left_eV_per_angstrom": 0.269, "dopants": {"Nd": {"effective_coordination_number": 5.93, "oxygen_bond_angstrom": 2.486, "share_of_its_oxygens_on_Si": 0.27, "share_of_its_oxygens_on_Hf": 0.55}, "Zr": {"effective_coordination_number": 4.81, "oxygen_bond_angstrom": 2.056, "share_of_its_oxygens_on_Si": 0.44, "share_of_its_oxygens_on_Hf": 0.44}}, "Si_O_Si_bridges": 42, "oxygens_on_one_Si": 12, "O_O_bonds": 0}, "structure_from_the_learned_potentials": {"cell_angstrom": [10.5, 10.5, 30.0], "elements": "Si O O O O O O Si O Si O O Si O Si Si O O O O O O O Si O Si Si Si O Si O O Si O Si O O O Si Si O O O O O O Si Si O O O O O O Si Si O O O O O Si Si O O O O Si O Si O Si O Hf Hf O Hf Hf Hf O O Hf Hf O O Hf Hf O Hf O O O O O O O Hf O Hf Hf O O O Hf O O O O O O Hf O O Hf O O O Hf O O O Hf O O O Hf O Hf O O O O O O O Hf Hf O Hf Hf O O O O Zr O Nd O O O Zr O Zr O O O Nd Zr O O O O O O O Zr Zr", "tags": "00010101010100010110011010101001110000010110100111100011001011001011111012222121222122121121212221111221221122111111122222211221112121211221211111111111111111111111111", "positions_angstrom": [[4.192, 7.309, 6.593], [10.113, 2.678, 7.269], [5.676, 0.878, 5.471], [5.859, 3.411, 12.112], [7.445, 2.252, 6.977], [3.87, 7.734, 12.868], [2.158, 2.069, 6.748], [5.62, 9.909, 11.211], [2.629, 6.923, 6.366], [1.773, 2.186, 12.839], [1.363, 6.406, 8.694], [2.493, 6.479, 10.975], [7.486, 5.762, 8.928], [6.693, 7.176, 8.814], [5.198, 10.013, 6.29], [8.056, 0.366, 10.028], [8.448, 8.192, 6.727], [7.622, 5.313, 10.447], [5.599, 6.624, 15.884], [10.499, 6.681, 6.326], [5.989, 3.708, 5.603], [3.694, 3.2, 10.601], [0.182, 7.496, 10.927], [3.377, 1.341, 7.543], [1.323, 10.054, 17.98], [1.363, 6.176, 7.066], [8.256, 9.658, 12.573], [5.959, 2.256, 6.353], [9.089, 0.047, 16.269], [1.162, 3.162, 7.429], [6.44, 9.789, 7.311], [8.918, 4.24, 12.702], [1.067, 6.293, 10.279], [8.869, 0.114, 11.403], [8.837, 1.728, 7.574], [5.156, 6.067, 6.234], [8.263, 9.516, 9.13], [6.666, 4.734, 7.973], [5.213, 7.354, 9.431], [10.453, 4.671, 12.467], [4.788, 8.552, 5.687], [6.748, 9.209, 12.177], [4.978, 6.308, 10.658], [4.737, 2.256, 7.453], [6.473, 0.55, 10.381], [1.644, 3.34, 8.985], [6.424, 5.077, 6.379], [7.8, 10.069, 15.401], [4.356, 10.489, 12.024], [3.338, 2.75, 13.169], [0.834, 3.485, 13.191], [8.926, 6.031, 8.244], [8.643, 1.626, 9.181], [3.774, 10.405, 6.959], [4.276, 3.577, 12.068], [7.03, 6.937, 15.124], [4.245, 7.67, 8.191], [7.83, 5.786, 5.879], [5.102, 8.789, 10.186], [1.404, 4.589, 6.743], [0.138, 6.13, 13.23], [0.106, 7.668, 12.563], [8.938, 6.659, 6.734], [8.978, 0.225, 6.962], [1.289, 8.51, 13.221], [2.813, 1.052, 9.041], [0.404, 4.917, 10.912], [2.448, 2.35, 9.981], [1.588, 1.874, 11.254], [3.826, 6.516, 11.85], [9.166, 8.348, 12.828], [8.029, 9.513, 7.519], [6.191, 6.931, 18.815], [9.579, 1.519, 24.102], [4.331, 9.352, 23.001], [0.832, 7.913, 24.526], [6.08, 1.517, 24.103], [4.642, 0.284, 16.652], [9.579, 6.768, 24.101], [2.543, 1.865, 18.879], [2.581, 8.235, 22.709], [7.829, 9.355, 23.004], [2.58, 6.765, 24.098], [4.29, 1.658, 20.714], [0.827, 5.472, 24.468], [0.83, 4.101, 23.0], [9.599, 5.755, 20.41], [7.825, 5.475, 24.475], [2.482, 0.54, 20.443], [7.84, 6.855, 20.786], [7.831, 2.667, 24.528], [9.456, 9.48, 18.899], [6.08, 2.987, 22.713], [0.788, 1.681, 20.729], [7.831, 7.916, 24.529], [4.329, 7.913, 24.527], [7.828, 4.105, 23.002], [0.782, 6.919, 20.401], [7.846, 8.242, 19.341], [5.93, 0.524, 20.288], [7.902, 9.588, 20.922], [2.58, 2.985, 22.708], [4.328, 2.664, 24.527], [4.581, 8.208, 19.203], [7.825, 0.226, 24.477], [9.568, 0.266, 22.517], [2.707, 7.377, 18.889], [6.21, 4.126, 18.939], [0.832, 2.663, 24.526], [2.576, 0.261, 22.516], [2.575, 5.877, 20.406], [9.374, 6.979, 18.693], [6.24, 9.494, 18.981], [4.212, 3.107, 19.086], [5.27, 1.401, 18.386], [4.167, 9.603, 20.668], [0.664, 2.846, 17.016], [0.83, 9.351, 23.0], [9.579, 8.24, 22.713], [6.075, 0.264, 22.517], [0.827, 0.222, 24.47], [4.33, 4.102, 23.0], [2.577, 5.511, 22.515], [2.489, 4.458, 18.978], [9.728, 4.379, 18.844], [6.08, 6.765, 24.102], [6.074, 5.514, 22.515], [6.12, 5.602, 20.422], [3.476, 1.735, 16.012], [4.418, 6.8, 20.7], [4.33, 0.222, 24.472], [4.394, 4.087, 17.231], [6.081, 8.238, 22.713], [4.367, 4.323, 20.794], [9.568, 5.515, 22.516], [8.057, 3.143, 19.012], [9.6, 0.339, 20.406], [9.58, 2.989, 22.713], [2.58, 1.516, 24.1], [0.683, 8.168, 18.67], [4.33, 5.471, 24.471], [0.886, 9.641, 20.763], [7.669, 1.55, 20.213], [0.795, 4.424, 20.902], [7.132, 4.934, 12.308], [7.928, 4.32, 20.803], [10.397, 5.203, 16.418], [0.897, 7.232, 16.896], [4.053, 9.051, 17.471], [7.844, 3.369, 17.064], [3.628, 3.602, 15.4], [9.72, 1.684, 18.773], [0.136, 0.887, 17.123], [1.676, 0.822, 13.635], [8.187, 0.043, 13.907], [6.948, 6.467, 13.563], [3.16, 7.336, 15.946], [0.922, 3.127, 19.236], [3.673, 9.571, 15.043], [8.016, 5.853, 15.9], [7.588, 8.44, 15.409], [5.563, 3.923, 14.97], [2.298, 5.118, 15.554], [6.425, 0.243, 15.879], [3.976, 5.092, 12.628], [2.968, 9.672, 13.255], [6.336, 4.624, 16.639]]}, "structure_after_r2SCAN": {"cell_angstrom": [10.5, 10.5, 30.0], "elements": "Si O O O O O O Si O Si O O Si O Si Si O O O O O O O Si O Si Si Si O Si O O Si O Si O O O Si Si O O O O O O Si Si O O O O O O Si Si O O O O O Si Si O O O O Si O Si O Si O Hf Hf O Hf Hf Hf O O Hf Hf O O Hf Hf O Hf O O O O O O O Hf O Hf Hf O O O Hf O O O O O O Hf O O Hf O O O Hf O O O Hf O O O Hf O Hf O O O O O O O Hf Hf O Hf Hf O O O O Zr O Nd O O O Zr O Zr O O O Nd Zr O O O O O O O Zr Zr", "tags": "00010101010100010110011010101001110000010110100111100011001011001011111012222121222122121121212221111221221122111111122222211221112121211221211111111111111111111111111", "positions_angstrom": [[4.192, 7.309, 6.593], [10.113, 2.678, 7.269], [5.676, 0.878, 5.471], [5.997, 3.089, 11.876], [7.445, 2.252, 6.977], [3.812, 7.51, 12.883], [2.158, 2.069, 6.748], [5.668, 9.907, 11.232], [2.629, 6.923, 6.366], [1.874, 2.199, 12.887], [1.363, 6.406, 8.694], [2.469, 5.934, 11.119], [7.486, 5.762, 8.928], [6.693, 7.176, 8.814], [5.198, 10.013, 6.29], [8.05, 0.372, 9.998], [8.448, 8.192, 6.727], [7.556, 5.268, 10.457], [6.21, 6.442, 15.759], [10.499, 6.681, 6.326], [5.989, 3.708, 5.603], [3.718, 3.189, 10.48], [0.439, 7.463, 10.881], [3.377, 1.341, 7.543], [2.09, 9.902, 17.511], [1.363, 6.176, 7.066], [8.392, 9.623, 12.462], [5.959, 2.256, 6.353], [9.752, -0.089, 16.062], [1.162, 3.162, 7.429], [6.44, 9.789, 7.311], [8.989, 4.055, 12.697], [1.114, 6.133, 10.264], [8.93, 0.123, 11.313], [8.837, 1.728, 7.574], [5.156, 6.067, 6.234], [8.263, 9.516, 9.13], [6.666, 4.734, 7.973], [5.213, 7.354, 9.431], [10.46, 4.61, 12.41], [4.788, 8.552, 5.687], [6.804, 9.331, 12.267], [4.857, 6.257, 10.531], [4.737, 2.256, 7.453], [6.471, 0.535, 10.361], [1.644, 3.34, 8.985], [6.424, 5.077, 6.379], [8.421, 9.933, 15.28], [4.35, 10.438, 11.999], [3.475, 2.688, 13.028], [0.969, 3.537, 13.18], [8.926, 6.031, 8.244], [8.643, 1.626, 9.181], [3.774, 10.405, 6.959], [4.455, 3.407, 11.887], [7.599, 6.824, 14.95], [4.245, 7.67, 8.191], [7.83, 5.786, 5.879], [5.161, 8.742, 10.26], [1.404, 4.589, 6.743], [0.196, 6.078, 13.162], [0.166, 7.616, 12.478], [8.938, 6.659, 6.734], [8.978, 0.225, 6.962], [1.25, 8.556, 13.182], [2.813, 1.052, 9.041], [0.237, 4.851, 10.819], [2.436, 2.331, 9.976], [1.663, 1.828, 11.31], [3.858, 6.302, 11.826], [9.185, 8.224, 12.549], [8.029, 9.513, 7.519], [7.079, 6.61, 18.377], [10.451, 1.193, 23.626], [5.203, 9.026, 22.525], [1.704, 7.587, 24.049], [6.952, 1.191, 23.626], [5.21, 0.141, 16.354], [10.451, 6.442, 23.625], [3.428, 1.572, 18.408], [3.453, 7.91, 22.232], [8.7, 9.029, 22.528], [3.452, 6.439, 23.622], [5.141, 1.352, 20.301], [1.698, 5.147, 23.992], [1.702, 3.776, 22.523], [10.469, 5.444, 19.946], [8.697, 5.149, 23.998], [3.337, 0.228, 19.966], [8.716, 6.544, 20.344], [8.703, 2.341, 24.052], [10.295, 9.149, 18.491], [6.952, 2.662, 22.237], [1.651, 1.362, 20.242], [8.703, 7.591, 24.053], [5.201, 7.588, 24.051], [8.7, 3.779, 22.526], [1.638, 6.626, 19.955], [8.703, 7.926, 18.893], [6.787, 0.2, 19.838], [8.751, 9.29, 20.461], [3.452, 2.659, 22.231], [5.2, 2.338, 24.051], [5.453, 7.886, 18.713], [8.697, -0.1, 24.001], [10.44, -0.06, 22.041], [3.55, 7.074, 18.402], [7.069, 3.816, 18.491], [1.704, 2.338, 24.05], [3.447, -0.065, 22.04], [3.427, 5.599, 19.944], [10.252, 6.662, 18.226], [7.098, 9.173, 18.536], [5.065, 2.826, 18.707], [6.065, 1.107, 17.996], [5.027, 9.281, 20.184], [1.506, 2.687, 16.551], [1.702, 9.026, 22.524], [10.45, 7.914, 22.237], [6.947, -0.061, 22.041], [1.698, -0.103, 23.993], [5.202, 3.777, 22.524], [3.448, 5.185, 22.039], [3.369, 4.156, 18.562], [10.587, 4.103, 18.349], [6.952, 6.44, 23.625], [6.946, 5.188, 22.039], [7.0, 5.297, 19.965], [4.148, 1.594, 15.554], [5.282, 6.491, 20.219], [5.202, -0.103, 23.996], [5.229, 3.765, 16.824], [6.953, 7.912, 22.237], [5.254, 4.024, 20.368], [10.439, 5.189, 22.04], [8.947, 2.828, 18.503], [10.448, 0.059, 19.895], [10.451, 2.664, 22.237], [3.452, 1.19, 23.624], [1.518, 7.95, 18.261], [5.201, 5.146, 23.995], [1.767, 9.316, 20.268], [8.531, 1.231, 19.693], [1.637, 4.101, 20.423], [7.172, 4.711, 12.373], [8.817, 3.99, 20.309], [11.114, 5.073, 16.073], [1.672, 7.1, 16.445], [4.846, 8.82, 17.066], [8.664, 3.14, 16.569], [4.315, 3.489, 15.058], [10.609, 1.412, 18.255], [1.045, 0.728, 16.423], [1.756, 0.894, 13.825], [8.708, -0.066, 13.789], [7.303, 6.434, 13.403], [3.862, 7.173, 15.582], [1.779, 2.815, 18.751], [3.825, 9.473, 14.883], [8.66, 5.722, 15.592], [8.206, 8.295, 15.325], [6.298, 3.913, 14.482], [2.967, 4.933, 15.273], [6.995, 0.064, 15.651], [4.422, 4.937, 12.565], [2.978, 9.612, 13.204], [7.127, 4.385, 16.269]]}, "notes_on_the_results": {"known_limit": "Where our DFT code holds a lanthanide's 4f shell in the core, it uses pslibrary's PAW files with an added f projector. That projector was set by agreement with VASP, so a repeat in VASP isn't wholly independent. "}, "run_times": ["melt and quench of 2 cells with the learned potential PET-MAD, 64 runs (167 atoms): 2,151 to 5,577 s each on 4 vCPUs (AMD EPYC, Intel Xeon).", "r²SCAN relaxation in our DFT code, 128 runs (167 atoms): 138 to 775 s each on 16 vCPUs (AMD EPYC, Intel Xeon).", "HSE06 single point in our DFT code, 4 runs (167 atoms): 468 to 963 s each on 16 vCPUs (AMD EPYC, Intel Xeon)."]}